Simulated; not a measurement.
{"formula": "ZnIn2Te4", "space_group": "I-4", "property": "barrier to an ion's migration", "of": {"ion": "Zn", "charge": 2, "mechanism": "interstitial", "path": "the easiest that leads in all three directions"}, "method": {"name": "r²SCAN+rVV10 in a supercell, on paths from nudged elastic bands in the learned potential PET-MAD", "program": "The DFT code, with UPET 0.3.1 and ASE 3.30 for the paths", "known_error": "For insulators' own interstitials we have compared only four barriers with measurements, and plain r²SCAN was 0.2 to 0.4 eV too low for F in three fluorites, and 0.06 for Ag in AgBr; the highest of those barriers is about 1.0 eV."}, "notes": ["The barrier is the least energy, above the lowest form of one isolated interstitial, at which the hops that were found join into one network in three directions. The energy to make the interstitial, its binding to other defects, and zero-point motion are left out.", "The supercell has 56 atoms and repeats every 12.3 Å, with the crystal's lattice held. The interstitial is made by adding Zn²⁺, against a uniform background charge, so no polaron goes with it.", "The potential's own figures, the hops' lengths and the size corrections come from structures that the learned potential PET-MAD relaxed and DFT didn't. The potential was trained on r²SCAN, and has no notion of charge.", "Each energy has its own size correction, for the strain between the defect and its periodic copies, which the potential finds in a cell of 280 atoms.", "The limiting hop is that of DFT's path, and needn't be the one that sets the potential's own barrier.", "The search follows a limited number of forms and hops, and can miss a lower path.", "Fixed settings of the search for hops, unless a run says otherwise: BFGS relaxes the defect's forms to 0.015 eV/Å or for 150 steps, whichever comes first. Each hop is first relaxed halfway along, in up to 5 of the roomiest ways past the atoms in between. Only hops that may bear on a barrier, and a few more, get a band, by one of those ways. Another way gets one only if its middle lies below that band's top, so a lower way can be missed. A band starts with 5 to 9 images between its ends, and has springs of 1 eV/Å² and the improved tangent. FIRE moves it to 0.3 eV/Å or for 25 steps, and then, with its top image climbing and looser limits for the others, to 0.04 eV/Å or for 80 steps. A band that passes a resting place is split there. A top image that hasn't settled is then moved on its own, by BFGS. A hop is given up if its ends relax to other places, if over 0.12 eV/Å is left on its top image, or if an atom jumps over 2.2 Å between images. In a larger cell BFGS relaxes each form and saddle to 0.01 eV/Å or for 110 steps, with a saddle kept from moving along its unstable mode, or along its band if none is found. It counts as lost there if its fastest atom's distance to one of its 4 nearest neighbours changes by over 0.3 Å. Any band still running 120 minutes into the search is stopped, and so is any relaxation at 180 minutes.", "Fixed settings of the denser bands in PET-MAD: up to 12 hops that still have no saddle, and may decide the easiest path or the barrier that was asked for, get such bands from two starts, and keep the lower. Those have 7 to 35 images between their ends, whatever number the run has set, and springs of 5 eV/Å². FIRE moves them whole for up to 250 steps, and only then do their top images climb, by BFGS. They are given up 220 minutes into the search, and in this potential the search's other two limits on time are 180 minutes longer than usual.", "Fixed settings of DFT's correction of a hop: it takes up to 10 quasi-Newton steps, which start from the potential's force constants and move no atom over 0.2 Å. They end once the next is predicted to change the energy by under 0.02 eV, or 0.06 after the last that is allowed, and that change is added. A saddle whose first forces reach 0.15 eV/Å (rms) is also tested by a step off it, if any step is left.", "The values leave out spin–orbit coupling.", "The remaining notes are on the crystal's structure and ground state.", "The gap in r²SCAN+rVV10 is typically 20 to 30% too narrow, by our tests.", "With spin–orbit coupling a gap in r²SCAN+rVV10 is usually too narrow, so it needn't be nearer the real one than the gap without."], "caution": "Some of these results are doubtful; see the notes after them.", "structure": {"cell": {"a": 6.157, "c": 12.335}, "sites": [["Zn", "2a", 0, 0, 0], ["In", "2b", 0, 0, 0.5], ["In", "2c", 0, 0.5, 0.25], ["Te", "8g", 0.2134, 0.2648, 0.8676]], "relaxed_in": "r²SCAN+rVV10", "starting_structure": "a calculated one from the Materials Project"}, "values": {"barrier_in_all_three_directions_eV": 2.07, "hops_calculated_in_DFT": [{"between": "form A and form C", "length_Å": 3.06, "direction": "along a", "saddle_above_the_lowest_form_eV": 1.74}, {"between": "form A and form B", "atoms_move_by_Å": [4.36, 3.07], "saddle_above_the_lowest_form_eV": 2.07}, {"between": "form B and form B", "atoms_move_by_Å": [3.07, 3.07], "saddle_above_the_lowest_form_eV": 2.07}, {"between": "form A and form B", "atoms_move_by_Å": [4.35, 3.07], "saddle_above_the_lowest_form_eV": 2.11}, {"between": "form A and form B", "length_Å": 5.3, "direction": "along ⟨221⟩", "saddle_above_the_lowest_form_eV": 2.12}, {"between": "form B and form C", "atoms_move_by_Å": [3.2, 3.07], "saddle_above_the_lowest_form_eV": 2.12}], "neighbours_of_the_ion_that_moves_farthest": {"at_the_limiting_saddle": "3 Te at 2.52 to 2.71 Å and 2 In at 3.28 to 3.57 Å", "nearest_other_atom_there": "Zn at 2.58 Å", "nearest_Te_there_had_they_not_moved": "2.40 to 2.84 Å"}, "size_correction_in_the_barrier_eV": 0.04, "by_the_learned_potential_alone": {"barrier_in_all_three_directions_eV": 2.02, "energies_along_the_limiting_hop_without_size_correction_eV": [0.0, 0.4, 1.0, 1.5, 1.78, 1.95, 1.99, 1.96, 1.88, 1.4, 1.14], "limiting_hop_bows_by_Å": 1.1}}, "ground_state": {"method": "r²SCAN+rVV10", "program": "dft", "energy_above_hull_meV_per_atom": 0, "magnetic_order": "none"}, "notes_on_the_results": {"notes": ["As the potential relaxes it, without DFT, the interstitial can rest in several forms. Form A is at (0.50, 0.00, 0.25), with 4 Te at 2.63 Å. Form B, which is 1.18 eV higher, is at (0.00, 0.50, 0.01), with 4 Te at 2.69 Å, 3 In at 3.29 to 3.33 Å and 2 Zn at 3.21 to 3.25 Å. Form C, which is 1.59 eV higher, is at (0.00, 0.00, 0.26), with 4 Te at 2.68 Å, 3 In at 3.20 to 3.28 Å and 1 Zn at 3.35 Å.", "The path also needs 1 other kind of hop, with a lower saddle, which this calculation left to the potential.", "On the potential's interstitial and saddle, r²SCAN+rVV10 found forces of 0.06 eV/Å (rms). Relaxing them in r²SCAN+rVV10 moved atoms by up to 0.06 Å. That took 1 step for the interstitial and 1 step for the saddle.", "Of 21 candidate hops, the potential has a finished band for 13. The search dropped 6 of the 21 beforehand, for lying over about 5 eV halfway or for sliding to another resting place. With no correction for the cell's size, it has the limiting hop's top at 1.99 eV. The lowest hops that this calculation left to the potential are one from form A to form B, of 3.14 Å along c, with its top at 1.46 eV; one from form A to form B, in which 2 atoms move together, by 4.35 and 3.07 Å, at 1.98 eV. Those with no finished band include one from form B to form B, in which 2 atoms move, by 3.09 and 3.07 Å, whose roughly relaxed middle lies at 2.23 eV.", "The easiest path, which crosses the crystal in the ab plane, takes 1.75 eV, by a calculation that rests partly on structures which only the potential relaxed. The search tries no hop longer than 6.3 Å, and the 1.75 eV hop is nearly that long, so it may have missed a lower path.", "To the potential this lattice is squeezed, with a mean pressure of 0.6 GPa, which can shift its own values.", "In the supercell the potential has 1.65 eV for the saddle that limits its own easiest path, and on the same structures, with no atom moved, a second potential, PET-OMat, has 1.34 eV."]}, "run_times": {"this_property": ["The learned potential PET-MAD, relaxations and nudged elastic bands for an interstitial's hops, then single points of the smaller cell in PET-OMat (57 atoms, at least 13 paths, minima and saddles relaxed again with 281 atoms): 41 min on 16 vCPUs (AMD EPYC).", "The learned potential PET-MAD, finite-difference Hessian to precondition DFT's steps, 7 runs (57 atoms): 37 to 53 s each on 4 vCPUs (AMD EPYC), summing to 4.9 min.", "r²SCAN+rVV10 single point, 14 runs (57 atoms, 1 k-point, charged cell): 29 to 45 s each on 4 vCPUs (AMD EPYC), summing to 9.5 min.", "Together these used 12 vCPU-hours."]}}